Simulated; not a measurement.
{"what": "Modifying a surface, as before an etch: added F, on bare W(100)", "coverage": "16 F atoms in the cell, which is 20.0 per nm², or 2 for each (1×1) cell of the unreconstructed face", "series": "The coverage changes, through 1, 2, 4, 6, 8, 12, 16 and 24 in the cell.", "method": "Plane-wave PAW DFT in our DFT code, with a smooth cutoff centred on 570 eV, a shifted 4×4 mesh, a dipole correction, and Gaussian smearing of 0.2 eV, extrapolated to zero. Slabs and gases were relaxed in r²SCAN+rVV10. RPBE and rev-vdW-DF2 are single points on the r²SCAN+rVV10 structures and lattice, and of those only rev-vdW-DF2 has dispersion. The cell keeps the untreated lattice, so a modified layer can be strained. Energies have no zero-point, thermal or spin–orbit terms, and none is a barrier. Each slab's energy had a search for lower electronic states, spin-polarised ones included. Each gas is the lowest of a few shapes, in each functional's own lowest spin, which needn't be the measured ground state.", "starting_surface": "W₅₆, over 80.0 Å². The slab was cut from the bulk crystal, with 7 atomic layers. The lowest 2 are held at the bulk's places.", "search": "Basin hopping with short anneals, on the learned potentials PET-MAD-XS and PET-MAD-S (1.6), which have no spin, tried 23,066 structures, with the added atoms on the surface, in its bonds and beneath it. From the lowest, 400 more were tried on another learned potential. In at least one round the lowest there didn't count, as part of its layer had come off or stood too high. The lowest structures on like materials were also tried here, first on a learned potential. The surface's own atoms could move, but none was added or lost. A structure didn't count if a molecule had come off, if two like added atoms had bonded, if one lay among the held atoms, or if it stood over 6 Å above the starting top. DFT calculated 13 of them and relaxed 10, with PET-MAD-S choosing the optimiser's steps. 7 others went uncalculated, for want of time. The lowest in this cell needn't be the real surface's form, nor one that it can reach.", "known_errors": "This kind's check against measurements passed for structures, and missed for energies and levels. In r²SCAN+rVV10, 25 bond lengths of adatoms on metals, Si and Ge were off by a mean 1.3% (0.03 Å), and the commonest site was right in all 30 layers, though for I on Ni(100) the lowest structure was a rebuilt one, and not the measured overlayer. It overbound H, O, Cl and I on metals by a mean 12% of the bond to the free atom (0.41 eV in 14 cases, against a mark of 8%), and by 28% in the four with a halogen. On those 14, rev-vdW-DF2 erred by 12% and RPBE by 5%. They take the lowest calculated coverage, which can be below the measured one. In r²SCAN+rVV10, eight changes of a work function, ionisation energy or electron affinity were off by a mean 38% (0.51 eV, against a mark of 25%), and 11 of 12 measured signs were right. The largest error was 87% (2.6 eV), for O on diamond, where the search found a rebuilt layer that the real surface needn't have. Against nine measured enthalpies of reactions among main-group gases, the bare electronic energies were off by a mean 2% (0.16 eV) in r²SCAN+rVV10, 8% in RPBE, 5% in rev-vdW-DF2 and 2% in HSE06. Against four of tungsten's fluorides, which also lack spin–orbit coupling, r²SCAN+rVV10 overbound by a mean 7% (0.9 eV). Removal energies haven't been checked against measurements, and aren't etch rates. They can jump by several eV between coverages, with how well the hole heals. Of about 1,600 whose remaining atoms another calculation also reached, a fifth were over 10% lower with the rest in its lowest known form. RPBE's removal energies can be far below the others'. In one test each on Si, TiN and HfO₂, relaxing the slabs in RPBE at its own volume raised them by 1, 5 and 19% (up to 0.65 eV), which closed under a fifth of that difference. A second search, twice as hard and from another seed, ended over 0.05 eV a cell above or below the first in 3 of 78 plain overlayers, and in 33 of 76 rebuilt layers. Those 33 differed by a median 3% of the mean reaction energy (0.04 eV), and four by over 10%. On the same structures and one k-point, VASP differed from our DFT code by a mean 0.7% in both 173 reaction energies (0.01 eV) and 100 removal energies (0.03 eV). Lower structures can still have been missed. A rebuilt layer's shift of levels depends on the structure that its search ended in, which all the methods share. In 76 such layers a second search moved it by a mean 22% (0.24 eV) in r²SCAN+rVV10, and by up to 2 eV, with a change of sign. It moved 78 plain overlayers' shifts by a mean 4%, and seven of those by 0.05 to 0.5 eV. ", "doubts": ["Some of these results are doubtful; see the notes after them."], "lowest_structure_in_r²SCAN+rVV10": "Back bonds broken in the cell: 6. Added atoms that lie beneath a neighbour: 3. Atoms other than H, N, O, S and halogens that lie over 1.2 Å from the starting places that they best match: 1 W (up to 3.7 Å; 1 lifted by over 1.5 Å, and at most 3.2). These changes count from a shifted, turned or mirrored copy of the starting surface, which is nearer to this structure.", "reaction_energies_eV (negative is downhill)": [{"reaction": "1/2 F₂(g) → F(surface)", "mean_from_the_starting_surface": {"r²SCAN+rVV10": -4.1, "RPBE": -3.5, "rev-vdW-DF2": -3.82}, "methods_on_its_sign": "they agree", "mean_from_12_to_16_in_the_cell": {"r²SCAN+rVV10": -2.92, "RPBE": -2.63, "rev-vdW-DF2": -2.75}}, {"reaction": "F(g) → F(surface)", "mean_from_the_starting_surface": {"r²SCAN+rVV10": -4.96, "RPBE": -4.48, "rev-vdW-DF2": -5.0}, "methods_on_its_sign": "they agree"}, {"reaction": "HF(g) → F(surface) + 1/2 H₂(g)", "mean_from_the_starting_surface": {"r²SCAN+rVV10": -1.29, "RPBE": -0.8, "rev-vdW-DF2": -1.11}, "methods_on_its_sign": "they agree"}], "taking_off_an_atom": {"about": "The energy to take one atom of the surface into the gas, alone or with ligands from within 5 Å. PET-MAD-S ranked up to 12 unlike atoms that have enough within that reach, mostly with only their own and the nearest others, and DFT relaxed what the easiest of those left behind. That had no further search, so each value is an upper bound on its reaction's energy in this cell. A lone atom was taken from a modified site. Bonds and moves are net changes, since a like atom can drop into the hole. Only these products were tried.", "from_this_surface": [{"leaves_as": "WF₄(g)", "its_unpaired_electrons_in_r²SCAN+rVV10": 0, "energy_eV": {"r²SCAN+rVV10": 2.71, "RPBE": 1.37, "rev-vdW-DF2": 2.35}, "methods_on_the_sign": "they agree", "bonds_cut": {"W–F": 3}, "net_bonds_gained_by_the_rest": {"W–F": 1}, "its_ligands": "It had 4 of its 4 ligands already.", "atoms_tried": 8, "largest_move_of_the_rest_Å": 0.81, "doubts": ["Some of these results are doubtful; see the notes after them."], "notes_on_the_results": {"doubts": ["It's magnetic in r²SCAN+rVV10 (6.4 μB over all atoms) but hardly or not at all in RPBE, so that may be r²SCAN's known excess of magnetism."]}}, {"leaves_as": "WF₆(g)", "its_unpaired_electrons_in_r²SCAN+rVV10": 0, "energy_eV": {"r²SCAN+rVV10": 0.66, "RPBE": -1.24, "rev-vdW-DF2": 0.16}, "methods_on_the_sign": "they disagree, though the two with dispersion agree", "bonds_cut": {"W–F": 5}, "its_ligands": "It had 6 of its 6 ligands, but by the net change it left 1 of those behind, and took 1 from other atoms.", "atoms_tried": 8, "largest_move_of_the_rest_Å": 1.82, "doubts": ["Some of these results are doubtful; see the notes after them."], "notes_on_the_results": {"doubts": ["It's magnetic in r²SCAN+rVV10 (6.4 μB over all atoms) but hardly or not at all in RPBE, so that may be r²SCAN's known excess of magnetism."]}}], "from_the_starting_surface": [{"leaves_as": "W(g)", "its_unpaired_electrons_in_r²SCAN+rVV10": 6, "energy_eV": {"r²SCAN+rVV10": 8.8, "RPBE": 7.91, "rev-vdW-DF2": 9.04}, "methods_on_the_sign": "they agree", "bonds_cut": {"W–W": 6}, "atoms_tried": 3, "largest_move_of_the_rest_Å": 0.24, "doubts": ["Some of these results are doubtful; see the notes after them."], "notes_on_the_results": {"doubts": ["It's magnetic in r²SCAN+rVV10 (6.3 μB over all atoms) but hardly or not at all in RPBE, so that may be r²SCAN's known excess of magnetism."]}}]}, "the_modified_layer": {"about": "All in r²SCAN+rVV10, as means over each group. For the surface's own atoms, two numbers are the values before and after the modification. Bonds are judged by distance. A back bond joins two of the starting surface's atoms, other than H and terminal groups, and counts as broken once it's 25% longer or another atom has gone into it. ICOHP (more negative for a stronger covalent bond, and not a bond energy) and the bond order ICOBI come from our DFT code's own, still provisional projection, and compare only between bonds of the same elements. Bader's charges are left out where their basins are in doubt. Löwdin's depend on the projection, and show only trends.", "added_atoms": [{"atoms": "8 F, bonded to 2 W", "height_over_those_Å": 1.4, "Bader_charge_e": -0.68, "Löwdin_charge_e": -0.45, "F–W": {"length_Å": 2.11, "range_Å": [1.98, 2.28], "ICOHP_eV": -3.06, "ICOBI": 0.33}}, {"atoms": "4 F, bonded to 1 W", "height_over_those_Å": 0.7, "Bader_charge_e": -0.55, "Löwdin_charge_e": -0.33, "F–W": {"length_Å": 1.831, "ICOHP_eV": -7.05, "ICOBI": 0.87}}, {"atoms": "3 F, bonded to 2 W, with at least one of those over 0.6 Å above it", "height_over_those_Å": 0.18, "Bader_charge_e": -0.7, "Löwdin_charge_e": -0.45, "F–W": {"length_Å": 2.077, "range_Å": [1.99, 2.15], "ICOHP_eV": -3.38, "ICOBI": 0.35}}, {"atoms": "1 F, bonded to 3 W", "height_over_those_Å": 1.22, "Bader_charge_e": -0.72, "Löwdin_charge_e": -0.47, "F–W": {"length_Å": 2.27, "range_Å": [2.15, 2.36], "ICOHP_eV": -1.81, "ICOBI": 0.2}}], "lowest_and_highest_added_atom_over_the_starting_top_Å": [0.23, 4.96], "mean_distance_to_the_nearest_like_added_atom_Å": {"F": 2.45}, "the_surface's_atoms": [{"atoms": "2 W, bonded to 1 F of the added atoms", "rise_Å": 0.01, "Bader_charge_e": [0.06, 0.2], "change_of_Löwdin_charge_e": 0.14, "back_bonds_an_atom": {"before": 8.0, "kept": 7.0, "broken": 1.0}, "kept_back_bonds": {"to": "W", "length_Å": [2.707, 2.755], "ICOHP_eV": [-2.44, -2.36], "ICOBI": [0.546, 0.541]}}, {"atoms": "1 W, bonded to 2 F of the added atoms", "rise_Å": -0.07, "Bader_charge_e": [-0.11, 0.63], "change_of_Löwdin_charge_e": 0.51, "back_bonds_an_atom": {"before": 6.0, "kept": 5.0, "broken": 1.0}, "kept_back_bonds": {"to": "W", "length_Å": [2.713, 2.767], "ICOHP_eV": [-2.57, -2.66], "ICOBI": [0.624, 0.637]}}, {"atoms": "6 W, bonded to 3 F of the added atoms", "rise_Å": 0.06, "Bader_charge_e": [-0.11, 0.94], "change_of_Löwdin_charge_e": 0.69, "back_bonds_an_atom": {"before": 6.0, "kept": 5.8, "broken": 0.2}, "kept_back_bonds": {"to": "W", "length_Å": [2.727, 2.852], "ICOHP_eV": [-2.53, -2.06], "ICOBI": [0.615, 0.497]}}, {"atoms": "1 lifted W, bonded to 7 F of the added atoms", "rise_Å": 3.17, "Bader_charge_e": [-0.11, 3.42], "change_of_Löwdin_charge_e": 2.3, "back_bonds_an_atom": {"before": 6.0, "kept": 0.0, "broken": 6.0}}], "broken_back_bonds_in_the_cell": 6, "the_cell's_net_and_summed_absolute_moments_μB": {"before": [5.12, 6.1], "after": [5.32, 6.4], "note": "5.9 of that last sum lies on the held atoms at the slab's back, and not in the modified layer."}}, "levels_eV": {"work_function_before_and_after": {"r²SCAN+rVV10": [4.43, 5.97], "RPBE": [4.17, 5.67], "rev-vdW-DF2": [4.57, 6.05]}, "its_change": {"r²SCAN+rVV10": 1.54, "RPBE": 1.49, "rev-vdW-DF2": 1.48}}, "other_structures": {"others_that_r²SCAN+rVV10_relaxed_to_within_0.01_to_0.2_eV_a_cell": 5, "some_with_other_sites_or_bonds (which needn't be the next lowest)": [{"r²SCAN+rVV10_energy_above_this_one_eV_a_cell": 1.58, "added_atoms": "16 F bonded to 2 W. Broken bonds of the surface's own: 0."}]}, "structure": {"about": "Relaxed in r²SCAN+rVV10, in Cartesian Å, and without its 32 deepest atoms.", "cell": [[8.942, 0.0, 0.0], [0.0, 8.942, 0.0], [0.0, 0.0, 29.0]], "added": ["F 8.19 0.04 16.33", "F 0.46 1.64 15.10", "F 0.71 7.63 15.08", "F 6.79 8.93 14.47", "F 1.32 0.23 13.33", "F 8.29 7.72 13.08", "F 8.11 1.35 13.05", "F 3.36 3.68 12.91", "F 1.40 5.75 12.90", "F 3.33 7.57 12.83", "F 7.89 5.24 12.82", "F 0.93 3.24 12.80", "F 5.81 3.15 12.80", "F 5.40 5.68 12.79", "F 3.63 1.09 12.78", "F 5.83 8.12 11.60"], "others": ["W 8.62 0.10 14.54", "W 2.26 4.50 11.49", "W 2.29 8.84 11.48", "W 0.11 6.57 11.45", "W 6.65 4.51 11.42", "W 4.44 2.34 11.41", "W 4.33 6.59 11.34", "W 0.04 2.25 11.30", "W 0.02 8.92 9.91", "W 4.54 0.03 9.90", "W 6.72 6.75 9.90", "W 6.72 2.24 9.89", "W 2.23 2.22 9.87", "W 8.93 4.45 9.85", "W 2.21 6.69 9.84", "W 4.43 4.47 9.83", "W 2.24 8.94 8.32", "W 8.92 6.71 8.31", "W 6.70 4.48 8.31", "W 6.73 0.02 8.30", "W 4.48 2.22 8.30", "W 4.48 6.72 8.29", "W 2.23 4.46 8.27", "W 8.94 2.22 8.27"]}, "notes_on_the_results": {"doubts": ["It's magnetic in r²SCAN+rVV10 (6.4 μB over all atoms) but hardly or not at all in RPBE, so that may be r²SCAN's known excess of magnetism.", "Of the starting surface: It's magnetic in r²SCAN+rVV10 (6.1 μB over all atoms) but hardly or not at all in RPBE, so that may be r²SCAN's known excess of magnetism."]}, "run_times": ["r²SCAN+rVV10 relaxation of the starting surface in our DFT code, with other functionals' single points (56 atoms): 7,094 s on 16 vCPUs (AMD EPYC 9755).", "r²SCAN+rVV10 relaxations of a gas in our DFT code, with other functionals' single points, 7 runs (1 to 7 atoms): 29 to 1,851 s each on 8 vCPUs (AMD EPYC).", "r²SCAN+rVV10 relaxations with the treatment undone, in our DFT code (56 atoms): 942 s on 32 vCPUs (AMD EPYC).", "r²SCAN+rVV10 relaxations of the surfaces that products leave behind, in our DFT code, with other functionals' single points, 2 runs (55 to 65 atoms): 1,364 to 6,376 s each on 32 vCPUs (AMD EPYC, Intel Xeon).", "basin hopping on the learned potentials PET-MAD-XS and PET-MAD-S (1.6), 2 runs (72 atoms): 1,952 to 2,198 s each on 16 vCPUs (AMD EPYC).", "random changes to structures, with no calculation, 2 runs: 4 to 5 s each on 4 vCPUs (AMD EPYC).", "relaxations with a learned potential, and not DFT, 3 runs (72 atoms): 1 to 37 s each on one shared H100.", "r²SCAN+rVV10 relaxations of a coverage's candidates in our DFT code, with other functionals' single points (72 atoms): 18,137 s on 32 vCPUs (Intel Xeon)."]}